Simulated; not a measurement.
{"formula": "K2NaVF6", "space_group": "R-3m", "property": "magnetic ordering temperature, exchange couplings and magnons", "method": {"name": "r²SCAN+U (U = 1 eV on V) fit to collinear orders' energies, with a classical Monte Carlo", "program": "The DFT code and UppASD 6.0.2", "known_error": "On oxides and fluorides with a U it was mostly too low, and came within a quarter of the measured ordering temperature for 7 of 9 in our first test but only 1 of 11 in a second, where it gave 0.1 to 2 times the measured one, and it was far too high for a ferromagnetic iodide."}, "notes": ["These values belong to the calculated collinear order, which may well not be the real one, and another order would have others.", "The couplings are from the energies of collinear orders, with the relaxed crystal held. 12 runs were made, in cells of up to 40 atoms. The k-meshes have 16 to 36 points.", "The model leaves out anisotropy, which can hold a collinear order against a small gain.", "The Curie–Weiss temperature is much rougher than an ordering temperature, and can have the wrong sign where couplings compete.", "A coupling's neighbours are the number of such pairs that an atom of its first site has, on average.", "With the same couplings, quantum spins S would have mean-field and Curie–Weiss temperatures (S + 1)/S times as large as these classical ones.", "With a U the couplings and magnons may still be too strong. Classical spins order too low, which can hide that in the temperature.", "The remaining notes are on the crystal's structure and ground state.", "In our tests on five chlorides and bromides, the gap in r²SCAN with a U was up to 1.5 eV too narrow. We have tested no fluoride, whose gap may be several eV too narrow.", "r²SCAN+U can choose the wrong magnetic order, or give one to a crystal that really has none.", "With a U, an order of the d orbitals can distort a crystal far more than it really does."], "caution": "Some of these results are doubtful; see the notes after them.", "structure": {"cell": {"a": 5.854, "c": 14.425}, "sites": [["K", "6c", 0, 0, 0.2488], ["Na", "3a", 0, 0, 0], ["V", "3b", 0, 0, 0.5], ["F", "18h", 0.1559, 0.8441, 0.5778]], "relaxed_in": "r²SCAN+U (U = 1 eV on V)", "starting_structure": "a calculated one from the Materials Project"}, "values": {"curie_temperature_K": null, "mean_field_temperature_K": null, "curie_weiss_temperature_K": -0.037, "model_keeps_the_order": false, "magnon_bandwidth_meV": null, "mean_spins_with_what_they_induce_μB": {"V": 2.0}, "chief_couplings": [{"pair": "V–V", "distance_Å": 5.85, "neighbours": 6, "J_meV": -0.01}, {"pair": "V–V", "distance_Å": 5.88, "neighbours": 6, "J_meV": 0.01}, {"pair": "V–V", "distance_Å": 8.3, "neighbours": 6, "J_meV": 0.0}]}, "ground_state": {"method": "r²SCAN+U", "program": "dft", "energy_above_hull_meV_per_atom": 0, "magnetic_order": "ferromagnetic", "kind_of_order_is_decided_in_this_method": false}, "notes_on_the_results": {"notes": ["They are fitted to E = −Σ J e·e over pairs of unit vectors, so a positive J favours parallel spins. There are 3 couplings, out to 8.3 Å, which take in those of longer bonds. The fit misses the energies by 0.00 meV per spin, where those energies span 0.09 meV per spin.", "All of one atom's couplings add up to: V −0.01 meV.", "Cooled in UppASD, the model ends in a spiral with a period of about 11 Å, 0.03 meV per spin below this order. In that state the V–V pairs at 5.85 Å that are parallel in this order have a mean cosine of −0.39, and the V–V pairs at 5.88 Å that are parallel in this order have a mean cosine of +0.27.", "In a classical Monte Carlo (UppASD) the cooled state orders at 0.05 K, against 0.16 K in mean field. Since that state isn't the collinear order that was calculated, neither of its temperatures is given as a value.", "The remaining notes are on the crystal's structure and ground state.", "The crystal's structure is within 0.1 Å of space group Fm-3m.", "The crystal's relaxation began in space group Fm-3m with 10 atoms in the primitive cell, and didn't keep that symmetry.", "The magnetic order is undecided, since the lowest states are too close to rank with confidence.", "The gap depends on the order: in r²SCAN+U and on the same k-points, another state, with opposed spins and no net moment, has a gap that is 0.08 eV wider."]}, "run_times": {"this_property": ["r²SCAN+U single point, 6 runs (20 atoms, spin-polarised): from 13 s to 19 s (both of those: 32 k-points) on 4 vCPUs (AMD EPYC), summing to 97 s.", "r²SCAN+U single point, 6 runs (40 atoms, 16 k-points, spin-polarised): 12 to 19 s each on 16 vCPUs (AMD EPYC), summing to 86 s.", "UppASD, classical Heisenberg Monte Carlo temperature scan with the model's ground state (1 spin and 9 couplings per cell, supercells of some thousands of spins): 25 s on 16 vCPUs (AMD EPYC).", "Together these used 36 vCPU-minutes."]}}